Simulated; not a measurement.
{"formula": "Sr4Cu3Mn2O4S4", "space_group": "Ibam", "property": "surface energy and work function", "of": {"face": "(0 1 1)", "terminations": ["half a plane of Mn, with S at 0.71 Å beneath it as cut", "half a plane of Mn, with S at 0.77 Å beneath it as cut"]}, "method": {"name": "r²SCAN on a slab", "program": "dft", "known_error": "In our r²SCAN tests on four faces of Fe and Ni, work functions were 0.25 to 1.0 eV too low, and Fe's mean surface energy matched measurement; other magnets' are untested."}, "notes": ["The slab was started in the crystal's magnetic order, and no other was tried at the face.", "The surface stress is rough: in our test on one face of a metal, it went from 0.8 to 1.9 N/m with the mesh and the thickness.", "The moments are sizes, for each element's outermost atoms, however deep those lie. Each is within a sphere whose radius is about 0.4 of its atom's shortest bond, so a change in that bond at the face changes the value by that alone.", "The cut leaves half of one plane on each side, and a face that ends in a whole plane can have very different values.", "The cut breaks 6.9 Sr–O (2.61 to 2.65 Å), 6.9 Sr–S (3.07 to 3.09 Å), 5.2 Cu–S (2.39 to 2.40 Å), 3.4 Mn–O (1.98 to 2.02 Å), 1.7 Cu–Cu (2.88 Å) and 1.7 Mn–S (2.96 Å) bonds per nm², for the two new faces together.", "The slab's two sides differ, so its energy and stress are their means, and any pair of numbers is in the order of the terminations.", "The slab is bare and stoichiometric. A learned potential (PET-OMat) chose its cut and starting positions, from which r²SCAN relaxed it, with its middle held. A reconstruction may have been missed, and no other thickness was tried.", "The remaining notes are on the crystal's structure and ground state.", "r²SCAN can give a metal moments that are too large, or that the real one lacks, and can choose the wrong order."], "caution": "Some of these results are doubtful; see the notes after them.", "values": {"mean_surface_energy_J_per_m2": 0.86, "work_function_eV": [3.32, 3.01], "mean_tensile_surface_stress_averaged_over_directions_N_per_m": -0.1, "outer_atoms_move_out_from_slab_middle_A": [{"Mn": -0.31}, {"Mn": -0.2}], "moment_within_spheres_of_topmost_atoms_μB": [{"Mn": 3.59}, {"Mn": 3.6}], "their_moment_within_spheres_in_the_crystal_μB": [{"Mn": 3.62}, {"Mn": 3.62}]}, "structure": {"cell": {"a": 5.643, "b": 11.289, "c": 17.221}, "sites": [["Sr", "16k", 0.2435, 0.3763, 0.0999], ["Cu", "4a", 0, 0, 0.25], ["Cu", "8g", 0, 0.2553, 0.25], ["Mn", "8j", 0.2453, 0.1259, 0], ["O", "4c", 0, 0, 0], ["O", "4d", 0.5, 0, 0], ["O", "8j", 0.007, 0.7503, 0], ["S", "16k", 0.2419, 0.1271, 0.1718]], "relaxed_in": "r²SCAN", "starting_structure": "a calculated one from the Materials Project", "slab": {"atoms": 136, "thickness_A": 18.9, "surface_cell": {"a": 5.64, "b": 20.59, "gamma": 90.0}}}, "ground_state": {"method": "r²SCAN", "program": "dft", "energy_above_hull_meV_per_atom": 21, "magnetic_order": "antiferromagnetic", "kind_of_order_is_decided_in_this_method": false}, "notes_on_the_results": {"notes": ["Relaxing forms new Cu–S bonds of 2.44 Å in place of severed ones.", "It moves Cu atoms by up to 2.4 Å, so the values are of a face that has rearranged, and may no longer end as it was cut.", "Another cut of this face gives 0.88 J/m², as the mean of its two sides.", "The remaining notes are on the crystal's structure and ground state.", "The magnetic order is undecided, since the lowest states are too close to rank with confidence."]}, "run_times": {"this_property": ["The learned potential PET-OMat, first guess at the structure, which DFT may not use (68 atoms): 11 s on 4 vCPUs (AMD EPYC).", "The learned potential PET-OMat, screening and relaxations of candidate slabs, 5 runs: from 8 s (at most 96 atoms) to 10 min (at most 136 atoms, 5 faces) on 16 vCPUs, summing to 15 min.", "r²SCAN relaxation in a fixed cell, 2 runs (68 atoms, spin-polarised, cell with vacuum): 4.7 min (21 k-points, 6 steps) and 18 min (28 k-points, 8 steps) on 16 vCPUs (Intel Xeon).", "r²SCAN relaxation in a fixed cell, 2 runs (136 atoms, 14 k-points, spin-polarised, cell with vacuum): 8.1 min (8 steps) and 33 min (12 steps) on 32 vCPUs.", "r²SCAN single point, 5 runs (68 atoms, spin-polarised): from 3.8 min (40 k-points, cell with vacuum) to 8.0 min (50 k-points, cell with vacuum) on 16 vCPUs (AMD EPYC), summing to 29 min.", "r²SCAN single point, 2 runs (136 atoms, 30 k-points, spin-polarised, cell with vacuum): 20 to 26 min each on 32 vCPUs (Intel Xeon).", "r²SCAN single point with band energies (136 atoms, 30 k-points, bands at 14 k-points, spin-polarised, cell with vacuum): 29 min on 32 vCPUs (Intel Xeon).", "r²SCAN single point with band energies (68 atoms, 40 k-points, bands at 18 k-points, spin-polarised, cell with vacuum): 10 min on 16 vCPUs (Intel Xeon).", "Together these used 82 vCPU-hours.", "These runs were for 4 cuts of its faces together."]}}